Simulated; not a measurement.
{"formula": "Ti3AlC2", "space_group": "P6_3/mmc", "property": "relaxed structure and ground state", "method": {"name": "PBE", "program": "dft", "in_general": "The crystal is relaxed with density functional theory in a plane-wave PAW code, using PBE, a GGA functional, with spin. DFT starts from a learned potential's guess (PET-MAD or PET-OMat) where that lies near the starting structure, and from the starting structure too where the guess goes far. A few collinear magnetic orders are tried wherever a moment survives, and the relaxation keeps the starting symmetry unless such an order lowers it. All this is at 0 K, for perfectly ordered crystals, without zero-point energy, spin–orbit coupling, a Hubbard U or long-range dispersion forces."}, "values": {"volume_Å3_per_atom": 12.76, "density_g_per_cm3": 4.22, "formation_energy_eV_per_atom": -0.78, "band_gap_eV": 0.0, "magnetic_order": "none"}, "structure": {"cell": {"a": 3.079, "c": 18.66}, "sites": [["Ti", "2a", 0, 0, 0], ["Ti", "4f", "1/3", "2/3", 0.1269], ["Al", "2b", 0, 0, 0.25], ["C", "4f", "1/3", "2/3", 0.5694]], "relaxed_in": "PBE", "starting_structure": "a calculated one from the Materials Project", "before_relaxation": {"space_group": "P6_3/mmc", "cell": {"a": 3.072, "c": 18.624}, "sites": [["Ti", "2a", 0, 0, 0], ["Ti", "4f", "1/3", "2/3", 0.1274], ["Al", "2b", 0, 0, 0.25], ["C", "4f", "1/3", "2/3", 0.5695]]}}, "notes_on_the_results": {"notes": ["Relaxed Ti₃AlC₂: space group P6_3/mmc, 12 atoms in the primitive cell, 12.76 Å³ per atom, 4.22 g/cm³", "Neighbours: Ti1 has 6 C at 2.20 Å and 12 Ti (6 at 2.96 and 6 at 3.08 Å) [TiC₆ octahedron]. Ti2 has 3 C at 2.08 Å, 3 Al at 2.90 Å and 9 Ti (3 at 2.96 and 6 at 3.08 Å). Al has 6 Ti at 2.90 Å and 6 Al at 3.08 Å [anticuboctahedron]. C has 6 Ti (3 at 2.08 and 3 at 2.20 Å) [CTi₆ octahedron, angles 88 to 96°].", "Formation energy: −0.780 eV per atom, from hcp Ti (space group P6_3/mmc), fcc Al (space group Fm-3m) and graphite (space group P6_3/mmc).", "Magnetism: no moments. No lower state came from starting with parallel spins.", "Band gap (PBE): none, so it is a metal. The density of states at the Fermi level, averaged over about 0.1 eV, is 0.30 per eV per atom."]}, "run_times": {"this_calculation": ["PBE single point, 5 runs (12 atoms): from 9 s (288 k-points, light settings) to 17 s (288 k-points, spin-polarised, light settings) on 4 vCPUs (Intel Xeon), summing to 71 s.", "PBE relaxation (12 atoms, 288 k-points, 4 steps): 18 s on 4 vCPUs (Intel Xeon).", "PBE single point with band energies (12 atoms, 507 k-points, bands at 153 k-points): 48 s on 4 vCPUs (Intel Xeon).", "Together these used 9.1 vCPU-minutes."]}}